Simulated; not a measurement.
{"formula": "K3Ce2PaS6", "space_group": "C2/m", "property": "Bader charges", "method": {"name": "r²SCAN+rVV10, with Bader's analysis of the density", "program": "our DFT code", "known_error": "In our tests on over 100 crystals, our DFT code's and VASP's mean charges of an element differed by 0.01 e in the median, and by about 0.3 e at most, in perchlorates, where our DFT code's match a calculation with all the electrons."}, "notes": ["A Bader charge is not an oxidation state: in a salt it's usually smaller, and in an alloy it also counts how the atoms share the space.", "Our own script averages the atoms' charges, and gives any maximum of the density on a bond between two like atoms of a non-metal or metalloid to those atoms.", "Electrons between the atoms, as in an electride, count as an atom's unless the density has a maximum there.", "The values leave out spin–orbit coupling.", "The remaining notes are on the crystal's structure and ground state.", "Few compounds of Pa have been made, so a missing competing phase is likelier than usual.", "r²SCAN leaves the 4f electron of trivalent Ce at the Fermi level, which can make an insulator a metal. A partly filled 4f shell has several states in r²SCAN, and a calculation can end in one that is up to 0.1 eV per atom above the lowest.", "A partly filled 5f shell has several states in r²SCAN, and a calculation can end in one that is up to 0.1 eV per atom above the lowest, with another gap and another ranking of the magnetic orders.", "r²SCAN puts the filled 5f levels of protactinium too high and the empty ones too low, which can close a gap, and then makes its magnetic order unreliable.", "r²SCAN+rVV10 can give a metal moments that are too large, or that the real one lacks, and can choose the wrong order."], "caution": "The crystal's structure or ground state is in some doubt; see the notes after the results.", "values": {"mean_charges_e": {"K": 0.8, "Ce": 1.8, "Pa": 2.14, "S": -1.36}, "mean_basin_volumes_Å3": {"K": 21.0, "Ce": 21.2, "Pa": 21.3, "S": 33.7}}, "structure": {"cell": {"a": 7.225, "b": 12.507, "c": 7.669, "beta": 108.35}, "sites": [["K", "2a", 0, 0, 0], ["K", "4g", 0, 0.3314, 0], ["Ce", "4h", 0, 0.1675, 0.5], ["Pa", "2d", 0, 0.5, 0.5], ["S", "4i", 0.2465, 0, 0.7104], ["S", "8j", 0.2323, 0.3391, 0.7117]], "relaxed_in": "r²SCAN+rVV10", "starting_structure": "a calculated one from the Alexandria database"}, "ground_state": {"method": "r²SCAN+rVV10", "program": "our DFT code", "energy_above_hull_meV_per_atom": 34, "magnetic_order": "ferromagnetic"}, "notes_on_the_results": {"notes": ["The remaining notes are on the crystal's structure and ground state.", "The ground state's moments on protactinium are the spins alone, without the orbital moments that spin–orbit coupling brings. The real moments on protactinium, and their order, may be quite different, or they may vanish.", "Spin–orbit coupling takes the ground state's density of states at the Fermi level from 0.54 to 0.76 per eV per atom. So large a change may come from a sharp peak, and is then unreliable."]}, "run_times": {"this_property": ["Our DFT code, r²SCAN+rVV10 single point with Bader charges (12 atoms, 256 k-points, spin-polarised): 4.3 min on 16 vCPUs (Intel Xeon)."]}}